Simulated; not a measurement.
{"formula": "Ga2Se5", "space_group": "C2/m", "property": "band gap under pressure", "method": {"name": "r²SCAN+rVV10, from cells of slightly less and more volume with the shape and atoms relaxed, at 0 K", "program": "dft", "known_error": "In our tests of r²SCAN on nine mostly stiff crystals without moments, the gap's dE/d ln V was on average 1.0 eV from the measured one and its dE/dP 7 meV per GPa, though a soft crystal's error per GPa can be many times that."}, "notes": ["Its molecules, chains or layers are only weakly bound to one another, so the modulus, and any slope per GPa, is rough.", "The remaining notes are on the crystal's structure and ground state.", "The gap in r²SCAN+rVV10 is typically 20 to 30% too narrow, by our tests."], "caution": "Some of these results are doubtful; see the notes after them.", "values": {"gap_slope_with_pressure_meV_per_GPa": -24.8, "gap_slope_with_log_volume_eV": 0.51, "least_direct_gap_slope_with_log_volume_eV": 0.09, "hydrostatic_bulk_modulus_GPa": 20.6}, "structure": {"cell": {"a": 12.459, "b": 3.781, "c": 9.109, "beta": 125.78}, "sites": [["Ga", "4i", 0.3789, 0, 0.6026], ["Se", "2a", 0, 0, 0], ["Se", "4i", 0.1797, 0, 0.6031], ["Se", "4i", 0.4145, 0, 0.115]], "relaxed_in": "r²SCAN+rVV10", "starting_structure": "a calculated one from the Open Quantum Materials Database"}, "ground_state": {"method": "r²SCAN+rVV10", "program": "dft", "energy_above_hull_meV_per_atom": 33, "band_gap_eV": 1.4, "magnetic_order": "none"}, "notes_on_the_results": {"notes": ["With 2% less and more volume (steps of 0.02 in ln V), and the shape and atoms relaxed, the pressure changes by +0.46 and −0.37 GPa, which is a bulk modulus of 20.6 GPa. Each 1% of volume changes a by 0.55%, b by 0.09% and c by 0.52%, and the angles too.", "The r²SCAN+rVV10 gap changes by −10 meV when squeezed and by +11 meV when stretched, so dE/d ln V is 0.51 eV and dE/dP is −24.8 meV per GPa.", "The least direct gap changes by −2 meV when squeezed and by +1 meV when stretched, so its dE/d ln V is 0.09 eV and its dE/dP is −4.2 meV per GPa.", "A slope of under 1 eV in the volume is within the method's error, so even its sign is unsure.", "The remaining notes are on the crystal's structure and ground state.", "An estimate puts this formula's other structure higher. It rests on a stored DFT result in the DFT code's r²SCAN+D4, shifted by a fit to the scale of the DFT code's r²SCAN+rVV10. Only the shift depends on a structure that a learned potential relaxed."]}, "run_times": {"this_property": ["r²SCAN+rVV10 relaxation in a fixed cell, 9 runs (7 atoms, 225 k-points): from 5 s (1 step) to 13 s (4 steps) on 16 vCPUs (AMD EPYC), summing to 86 s.", "r²SCAN+rVV10 single point with band energies, 3 runs (7 atoms, 60 k-points): from 12 s (bands at 68 k-points) to 12 s (bands at 65 k-points) on 4 vCPUs (AMD EPYC), summing to 36 s.", "Together these used 25 vCPU-minutes."]}}